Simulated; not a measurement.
{"formula": "Ag9Ge2O8I", "space_group": "C2/m", "property": "orbital make-up of the electronic states", "method": {"name": "r²SCAN, with Löwdin's projections of the states", "program": "our DFT code", "known_error": "In our tests on 61 crystals, our DFT code and VASP agreed within 0.05 eV on a centre and 1 point on a share nine times in ten, but another choice of orbitals often changes a share by 10 to 60% of itself, and typically moves a centre by 0.1 eV, or by 0.3 for an early metal's d and 0.7 for a metal's p."}, "notes": ["Our DFT code projects the states on free atoms' orbitals, made orthogonal by Löwdin's method, and our own script averages over energy, so counts and shares are approximate.", "A shell's centre is the mean energy of the middle 80% of its filled states, over all its element's atoms, and its marks are the means around their 10% and 90% points. Its count includes its share of the bonds, so a formally empty shell has one too.", "What a shell has below the lowest energy that is counted, as in the 2s bands of N, O and F, is left out, so its count can be short.", "Energies are from the Fermi level, and states are counted down to −12 eV, or −17 for Ge 4s. A shell may have gaps between its marks, so its centre is a mean and needn't be a level. Weight in a distant band can pull a mark far out, and the centre too.", "Densities of states are of both spins, and are converged to about 5%, except beside narrow peaks and in dips. Those at the Fermi level are averaged over about 0.1 eV, so beside a steep edge they take in its tail.", "The rest of the states lies in shells that aren't named, such as most elements' outer s, or in no orbital, as between the atoms. Most metals' empty p shells aren't projected on, so their neighbours' counts and shares take in part of that weight.", "These states are calculated without spin–orbit coupling, which would split I 5p.", "The remaining notes are on the crystal's structure and ground state.", "r²SCAN puts Cu's and Ag's filled d levels too high, so such a compound's gap is typically 0.8 to 1.5 eV too narrow, and can close."], "caution": "Some of these results are doubtful; see the notes after them.", "values": {"filled_shells": {"Ag 4d": {"electrons_per_atom": 9.8, "centre_eV": -2.77, "lower_mark_eV": -4.4, "upper_mark_eV": -1.2}, "Ge 4s": {"electrons_per_atom": 0.5, "centre_eV": -8.19, "lower_mark_eV": -8.3, "upper_mark_eV": -5.9}, "Ge 4p": {"electrons_per_atom": 1.0, "centre_eV": -5.26, "lower_mark_eV": -6.1, "upper_mark_eV": -1.9}, "O 2p": {"electrons_per_atom": 5.1, "centre_eV": -3.85, "lower_mark_eV": -6.5, "upper_mark_eV": -0.9}, "I 5p": {"electrons_per_atom": 5.5, "centre_eV": -1.92, "lower_mark_eV": -3.7, "upper_mark_eV": -0.5}}, "states_at_the_fermi_level_per_eV_per_atom": 0.043, "mean_states_per_eV_per_atom_in_ranges_from_the_fermi_level": {"−1.5 to 0 eV": 0.73, "−0.3 to 0 eV": 0.35, "0 to 0.3 eV": 0.017, "0 to 1.5 eV": 0.046}, "shares_at_the_fermi_level_percent": {"Ag 4d": 43, "O 2p": 29, "I 5p": 20, "the rest": 8}, "states_at_the_fermi_level_per_eV_per_atom_of_its_element": {"Ag 4d": 0.041, "Ge 4s": 0.001, "Ge 4p": 0.002, "O 2p": 0.032, "I 5p": 0.17}}, "structure": {"cell": {"a": 17.895, "b": 6.756, "c": 5.701, "beta": 105.51}, "sites": [["Ag", "2a", 0, 0, 0], ["Ag", "4h", 0, 0.2291, 0.5], ["Ag", "4i", 0.3065, 0, 0.2821], ["Ag", "8j", 0.1771, 0.2762, 0.2886], ["Ge", "4i", 0.1566, 0, 0.7781], ["O", "4i", 0.1243, 0, 0.0429], ["O", "4i", 0.2588, 0, 0.8722], ["O", "8j", 0.1239, 0.2113, 0.5988], ["I", "2b", 0, 0.5, 0]], "relaxed_in": "r²SCAN", "starting_structure": "a calculated one from the Materials Project"}, "ground_state": {"method": "r²SCAN", "program": "our DFT code", "energy_above_hull_meV_per_atom": 11, "magnetic_order": "none"}, "notes_on_the_results": {"notes": ["Averaged over about 0.1 eV, the curve that gives the ranges' means has 0.097 at its own Fermi level, so the figures at the Fermi level depend much on how the states are smeared and sampled.", "Within 1.5 eV of the Fermi level the density of states, per eV and atom and averaged over about 0.1 eV, is highest (1.07) at the lower end of that range. Within 1.5 eV of the Fermi level it is lowest (0.017) at +0.15 eV."]}, "run_times": {"this_property": ["Our DFT code, r²SCAN single point with density of states (20 atoms, 252 k-points, 1,452-point k-mesh for the density of states): 1.9 min on 16 vCPUs (AMD EPYC)."]}}